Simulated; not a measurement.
{"formula": "HfNbSi2As2", "space_group": "P4mm", "property": "plasma frequency and Fermi velocity", "method": {"name": "r²SCAN", "program": "The DFT code and BoltzTraP2 26.3.1", "known_error": "In our tests on 28 metals, its plasma frequencies missed the measured ones by 13% in the median and were mostly too high, most of all in the magnets Fe and FeSn, at 1.7 and 2.6 times the measured."}, "notes": ["BoltzTraP2 interpolated the bands from 196 irreducible k-points. The sums over the Fermi surface are at 300 K, without spin–orbit coupling. The plasma frequency is Drude's, unscreened. All electrons are taken to have one mean free path λ, which isn't calculated. Correlations that make electrons heavier are left out."], "structure": {"cell": {"a": 3.541, "c": 8.085}, "sites": [["Hf", "1a", 0, 0, 0], ["Nb", "1b", 0.5, 0.5, 0.4819], ["Si", "2c", 0.5, 0, 0.7332], ["As", "1a", 0, 0, 0.3537], ["As", "1b", 0.5, 0.5, 0.1312]], "relaxed_in": "r²SCAN", "starting_structure": "a calculated one from the Open Quantum Materials Database"}, "values": {"plasma_frequency_eV": 3.66, "rms_fermi_velocity_1e5_m_per_s": 5.81, "resistivity_times_mean_free_path_1e-16_ohm_m2": 22.8, "lowest_plasma_frequency_eV": 2.07, "highest_plasma_frequency_eV": 4.24, "resistivity_times_mean_free_path_along_best_axis_1e-16_ohm_m2": 17.2, "resistivity_times_mean_free_path_along_worst_axis_1e-16_ohm_m2": 64.5}, "ground_state": {"method": "r²SCAN", "program": "dft", "energy_above_hull_meV_per_atom": 11, "magnetic_order": "none"}, "notes_on_the_results": {"notes": ["The plasma frequency is 4.24 eV in the ab plane and 2.07 along c, with a root mean square of 3.66. On their own k-mesh, these sums have 0.26 states per eV and atom at the Fermi level.", "The resistivity times λ is 17.2 × 10⁻¹⁶ Ω m² in the ab plane and 64.5 along c, with a harmonic mean of 22.8."]}, "run_times": {"this_property": ["r²SCAN single point with band energies, 3 runs (6 atoms, 432 k-points): from 19 s (bands at 75 k-points) to 35 s (bands at 320 k-points) on 4 vCPUs (AMD EPYC), summing to 82 s.", "BoltzTraP2, band interpolation and Boltzmann transport, 2 runs (6 atoms, 4 bands): 3 s (75 irreducible k-points) and 4 s (196 irreducible k-points) on 4 vCPUs (Intel Xeon).", "Together these used 5.9 vCPU-minutes."]}}